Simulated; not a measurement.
{"formula": "Ce11O20", "space_group": "P-1", "property": "magnetic ground state among collinear orders", "method": {"name": "r²SCAN+U (U = 1 eV on Ce)", "program": "dft", "known_error": "On oxides and halides of Ce and uranium we have tested it on only two measured magnets, which are too few to give its error."}, "notes": ["The moments are spins alone, and a site's is that within a sphere whose radius is about 0.4 of its atom's shortest bond.", "A label such as Ce1 counts that element's sites, in the structure's order.", "The polarisation is averaged over about 0.1 eV.", "The electrons with a U may settle in several states, and this is the lowest that a search found in this cell. The moment on Ce is the spin alone, without the orbital moment, which opposes the spin and is usually larger."], "caution": "Some of these results are doubtful; see the notes after them.", "structure": {"cell": {"a": 6.729, "b": 6.775, "c": 10.276, "alpha": 96.04, "beta": 89.91, "gamma": 99.73}, "sites": [["Ce", "1a", 0, 0, 0], ["Ce", "2i", 0.1181, 0.5534, 0.1732], ["Ce", "2i", 0.1782, 0.1025, 0.3648], ["Ce", "2i", 0.2723, 0.6403, 0.5253], ["Ce", "2i", 0.3586, 0.1443, 0.7236], ["Ce", "2i", 0.472, 0.7363, 0.9181], ["O", "2i", 0.0471, 0.4291, 0.3714], ["O", "2i", 0.041, 0.1611, 0.7979], ["O", "2i", 0.1424, 0.6579, 0.9595], ["O", "2i", 0.1575, 0.9456, 0.5653], ["O", "2i", 0.2046, 0.2239, 0.1516], ["O", "2i", 0.3127, 0.7996, 0.3341], ["O", "2i", 0.3479, 0.0362, 0.9283], ["O", "2i", 0.3656, 0.3295, 0.5441], ["O", "2i", 0.4568, 0.8174, 0.7043], ["O", "2i", 0.4725, 0.5888, 0.127]], "relaxed_in": "r²SCAN+U (U = 1 eV on Ce)", "starting_structure": "a measured one from the Crystallography Open Database"}, "values": {"magnetic_order": "ferromagnetic", "kind_of_order_is_decided_in_this_method": false, "net_moment_μB_per_formula_unit": 4.0, "magnetisation_T": 0.1, "site_moments_μB": {"Ce1": 0.62, "Ce2": 0.52, "Ce3": 0.6, "Ce4": 0.44, "Ce5": 0.06, "Ce6": 0.06}, "spin_polarisation_at_fermi_level_percent": 100, "whole_band_gap_of_the_insulating_spin_eV": 2.68, "list_of_orders": [{"order": "parallel spins", "energy_meV_per_magnetic_atom": 0}, {"order": "spins opposed in none of the Ce2–Ce4 pairs at 3.72 Å, none of the Ce2–Ce2 pairs at 3.85 Å, half of the Ce1–Ce2 pairs at 3.86 Å and none of the Ce4–Ce4 pairs at 3.88 Å", "energy_meV_per_magnetic_atom": 0.9}, {"order": "spins opposed in none of the Ce2–Ce4 pairs at 3.72 Å, none of the Ce2–Ce2 pairs at 3.85 Å, none of the Ce1–Ce2 pairs at 3.86 Å and all of the Ce4–Ce4 pairs at 3.88 Å", "energy_meV_per_magnetic_atom": 1.6}, {"order": "spins opposed in all of the Ce2–Ce4 pairs at 3.72 Å, none of the Ce2–Ce2 pairs at 3.85 Å, none of the Ce1–Ce2 pairs at 3.86 Å and none of the Ce4–Ce4 pairs at 3.88 Å", "energy_meV_per_magnetic_atom": 2.3}]}, "ground_state": {"method": "r²SCAN+U", "program": "dft", "energy_above_hull_meV_per_atom": 0}, "notes_on_the_results": {"notes": ["By their coarse meshes of k-points, the list's energies can be several meV off.", "One compound that might be among its lowest competing phases, Ce₁₆O₂₇ (from the Materials Project, space group P1, with 86 atoms in its primitive cell), went uncalculated, so the energy above the hull may be too low.", "The magnetic order is undecided, since the lowest states are too close to rank with confidence. One of them has opposed spins and no net moment, and the values are for another.", "This is the lowest state found from 46 collinear starts. The list's distances and energies, per magnetic atom, are from rougher runs with fewer k-points, on the structure relaxed from parallel spins. The list leaves out further states, from +1.8 up. The atoms that count as magnetic here are 7/11 of the Ce.", "The ground state's Fermi level lies about 0.2 eV above a gap of about 2.2 eV, with 4 electrons between them for every 31 atoms. It is a half-metal, with its gap in the minority spin.", "The crystal comes out as a metal with its U, which suits insulators: a U favours moments, and an order of charges or orbitals that would open a gap can be missed."]}}